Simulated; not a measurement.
{"step": "AlClI2* → AlClI* + I*", "face": "CoAl(110)", "about": "Part of a network of reactions for the thermal atomic layer deposition of CoAl on itself. The slab was cut from the crystal at rev-vdW-DF2's lattice (a = 2.839 Å), and is 6.2 Å thick, with its lowest 50% of atoms held and Al and Co outermost. It's the face that NiAl and RhAl have lowest in rev-vdW-DF2, and its surface energy is 5% above that of CoAl's own lowest, (210), at the middle of the film's range of chemical potentials. In rev-vdW-DF2's tests of this slab with Cl, CO and an adatom, a finer k-mesh than the energies' moved an energy of adsorption by up to 0.02 eV (0.8%), a wider cell (where the site was the same) by 0.006 eV (0.3%), and more held layers by 0.04 eV (1.9%), where the percentages are of those energies' mean size. The clean slab has no moment in rev-vdW-DF2, but r²SCAN+rVV10 has a magnetic state that is 41 meV an atom lower, which isn't used.", "method": "Plane-wave PAW DFT in our DFT code. rev-vdW-DF2 made the structures and vibrations, from starts that learned potentials proposed, and r²SCAN+rVV10, optB88-vdW and RPBE are single points on those structures. optB88-vdW is close kin to rev-vdW-DF2, so their agreement shows little, and RPBE has no dispersion, so it binds large fragments too weakly. A star marks what is adsorbed. Each fragment is alone in its cell on a clean face, where a film that grows is crowded and rough. Energies are electronic, with no zero-point energy unless they say so. The slab is Al32Co32, with its lowest 32 atoms held, in a cell of 0.91 nm² by 22.5 Å, with a dipole correction. Its k-mesh is 2×2 shifted for structures and 3×3 shifted for energies, which are extrapolated from a Gaussian smearing of 0.2 eV. Each energy had a search for lower electronic states. rev-vdW-DF2's also tested for a magnet, and the other methods have spin only where it found one. Wavenumbers are with the slab held still, so by the reduced mass the stretch of a bond to one of its atoms is too low, by up to about half where that atom is much the lighter. Reactants and products are each at their lowest found, and apart, from runs that aren't among those timed here. Free molecules and solids were relaxed in rev-vdW-DF2 too, in cells and meshes of their own, and each method has one cutoff for them and the slab. Atoms count as bonded within 1.22 times the sum of their covalent radii plus 0.1 Å, and hollows of different stacking aren't told apart.", "search": "The learned potential PET-MAD began 18 scans and 40 guesses with the bonds half made, and refined the lowest, which it also tried at 24 other places. Another learned potential climbed from 32 copies of the lowest tops. DFT tried 1 of the lowest paths, and a lower one may exist. Moves between sites and conformers are taken to be faster than the step. One calculator jumped between all these structures, which is the likely cause of any warning on its trajectory's energy.", "known_errors": ["Against 15 barriers of small molecules on Ru, Rh, Ir and NiAl, derived from measurements (three are those of functionals that match molecular beams, one of them RPBE), the mean absolute error was 0.41 eV (46% of the mean size) in rev-vdW-DF2, 0.50 (55%) in r²SCAN+rVV10, 0.35 (39%) in optB88-vdW and 0.16 (18%) in RPBE. On average rev-vdW-DF2 put the 7 from the gas 0.56 eV (77%) too low, the 5 splittings on the surface 0.29 eV (31%) too low and the 3 recombinations 0.28 eV (22%) too high. In rev-vdW-DF2, 29 differences between them of over 0.2 eV (0.87 on average) were 58% off, and 86% had the right sign. So rev-vdW-DF2 missed our pass mark (0.2 eV and 25%, with differences under 50% off and 85% right in sign). RPBE met it. Trends between faces are barely tested. No measured case had a halogen, a precursor or a large ligand, or was on Mo or a silicide.", "In all 26 whole reactions that were checked against tabulated enthalpies (of metal halides, carbonyls and RuO₄), all four methods put the way from the gaseous precursor to the film too far uphill, by a mean 1.6 to 1.9 eV a molecule (47% to 57% of the mean size). Their spread doesn't show this error, and how it's shared among the steps is unknown.", "A random 162 steps were searched again on PET-MAD alone, about three times as hard and from another seed. In rev-vdW-DF2 its top was over 0.1 eV lower (about 14% of a typical barrier) in 24, and that much higher in 11. Only 10 of the lower ones were converged saddles that lead to the products, and those were at most 0.5 eV lower.", "As a test of the program alone, VASP made r²SCAN+rVV10 single points on the same structures for 1099 steps of smaller fragments without spin. Its barriers differed from our DFT code's by a mean 0.004 eV (0.6% of their mean size), and by at most 0.03."], "outcome": "The top is a saddle that was converged on DFT's forces, with a negative curvature along its mode. DFT relaxations from its two sides gave the structures before and after it. Those could stop at 0.05 eV/Å, so either may be a shelf and no true minimum.", "top_above_the_reactants_eV": {"rev-vdW-DF2": 0.14, "r²SCAN+rVV10": 0.21, "optB88-vdW": 0.1, "RPBE": 0.12, "range": "0.11 eV, 77% of their mean size (0.11 eV without RPBE)"}, "top_above_the_free_molecule_eV": {"rev-vdW-DF2": -3.38, "r²SCAN+rVV10": -3.67, "optB88-vdW": -3.23, "RPBE": -2.0, "range": "1.67 eV, 54% of their mean size (0.44 eV without RPBE)", "signs": "agree"}, "reaction_energy_eV": {"rev-vdW-DF2": -0.47, "r²SCAN+rVV10": -0.57, "optB88-vdW": -0.47, "RPBE": -0.55, "range": "0.10 eV, 19% of their mean size (0.10 eV without RPBE)", "signs": "agree"}, "rates": {"about": "By transition-state theory, at kT/h over the highest in free energy of the top and the two sides, with no tunnelling, diffusion or count of equivalent paths. Where two fragments meet, a constant is per site, and is to be multiplied by both coverages. The adsorbate's atoms vibrate harmonically on a rigid slab, with imaginary modes and those under 50 cm⁻¹ raised to that, which understates the entropy of what is loosely bound.", "°C": [200, 300, 400], "forward": {"rev-vdW-DF2_zero_point_change_to_the_top_eV": -0.01, "rev-vdW-DF2_prefactor_over_the_top_at_300_°C_per_s": "2.5e+12", "log10_rate_constant_per_s": {"rev-vdW-DF2": [10.9, 11.2, 11.4], "r²SCAN+rVV10": [10.2, 10.6, 10.9], "optB88-vdW": [11.4, 11.6, 11.7], "RPBE": [11.2, 11.4, 11.6], "range": [1.2, 1.0, 0.8], "range_without_RPBE": [1.2, 1.0, 0.8]}}, "backward": {"rev-vdW-DF2_zero_point_change_to_the_top_eV": -0.01, "rev-vdW-DF2_prefactor_over_the_top_at_300_°C_per_s": "1.7e+12", "log10_rate_constant_per_s": {"rev-vdW-DF2": [5.8, 6.9, 7.7], "r²SCAN+rVV10": [3.9, 5.4, 6.4], "optB88-vdW": [6.2, 7.3, 8.0], "RPBE": [5.1, 6.3, 7.2], "range": [2.3, 1.9, 1.6], "range_without_RPBE": [2.3, 1.9, 1.6]}}, "from_the_gas": {"about": "Of an ideal gas that is trapped at every collision, and then either leaves or takes this step, on 15 sites a nm².", "collisions_per_site_and_s_at_10_Pa": [4500.0, 4100.0, 3800.0], "log10_chance_per_collision": {"rev-vdW-DF2": [0.0, 0.0, 0.0], "r²SCAN+rVV10": [0.0, 0.0, 0.0], "optB88-vdW": [0.0, 0.0, 0.0], "RPBE": [0.0, 0.0, 0.0], "range": [0.0, 0.0, 0.0], "range_without_RPBE": [0.0, 0.0, 0.0]}}}, "in_rev-vdW-DF2": {"apart": {"AlClI2*": "Al to 2 Al and 2 Co; I to 2 Al and 2 Co (×2)", "AlClI*": "Al to 2 Al and 2 Co; I to 2 Al and 2 Co", "I*": "I to 2 Al and 2 Co"}, "along_the_path": {"before": {"eV_against_the_top_on_the_structures_mesh": -0.11, "parting_Al1–I4_Å": 3.15, "bonded": "Al to 2 Al and 2 Co; I to 2 Al and 2 Co (×2)"}, "top": {"eV_against_the_top_on_the_structures_mesh": 0.0, "parting_Al1–I4_Å": 3.55, "bonded": "Al to 2 Al and 2 Co; I to 2 Al and 2 Co; I to 1 Al and 1 Co"}, "after": {"eV_against_the_top_on_the_structures_mesh": -0.04, "parting_Al1–I4_Å": 4.06, "bonded": "Al to 2 Al and 2 Co; I to 2 Al and 2 Co; I to 2 Al and 1 Co"}}, "at_the_top": {"bonds_to_the_slab_Å": {"Al1–Co(s)": [2.28, 2.45], "Al1–Al(s)": [2.8, 2.81], "I3–Co(s)": [2.56, 2.68], "I3–Al(s)": [3.04, 3.04], "I4–Co(s)": [2.56], "I4–Al(s)": [3.01]}, "own_bonds_Å": {"Al1–Cl2": 2.11}, "bader_charge_e": 0.03, "bader_charges_e": {"Al1": 1.55, "Cl2": -0.8, "I3": -0.33, "I4": -0.37}, "work_function_eV": {"clean": 5.0, "with_it": 5.11}, "d_band_centre_of_the_bonded_atoms_when_clean_eV": -0.72, "largest_move_of_a_slab_atom_Å": 0.21, "wavenumbers_cm-1": "17i 31 32 39 74 89 114 123 150 170 195 547", "structure_Å": "Al1 0.00 0.00 1.81; Cl2 0.07 0.03 3.92; I3 1.89 2.69 2.13; I4 -2.35 -2.61 2.34; Al(s) -1.57 1.40 -0.05; Al(s) 1.82 -1.00 -0.06; Co(s) 0.94 1.36 0.01; Co(s) -0.66 -0.92 -0.17; Al(s) 3.47 1.31 -0.06; Al(s) 0.05 3.73 -0.06; Co(s) 2.55 3.63 -0.16; Al(s) -3.18 -0.91 0.00; Co(s) -2.27 -3.24 -0.14"}}, "notes": ["No barrier was sought between the gas and its adsorbed state."], "doubts": ["Some of these results are doubtful; see the notes after them."], "notes_on_the_results": {"doubts": ["AlClI* is 0.52 eV higher in rev-vdW-DF2 in the lowest pose found with no bond past the usual limit."]}, "run_times": ["a search for a fragment's poses with the learned potential PET-MAD (68 atoms): 520 s on 16 vCPUs (AMD EPYC).", "a search for a step's saddles with the learned potential PET-MAD (68 atoms): 793 s on 16 vCPUs (Intel Xeon).", "rev-vdW-DF2 search for a saddle and its ends in our DFT code, with the learned potential PET-MAD choosing the steps (68 atoms): 176 s on 16 vCPUs (Intel Xeon).", "rev-vdW-DF2 relaxation of a slab in our DFT code (64 atoms): 17 s on 16 vCPUs (AMD EPYC).", "rev-vdW-DF2 single point on a slab in our DFT code, with a search for lower electronic states, 3 runs (64 to 68 atoms): 11 to 341 s each on 16 vCPUs (AMD EPYC, Intel Xeon).", "r²SCAN+rVV10 single point on a slab in our DFT code, with a search for lower electronic states, 2 runs (64 to 68 atoms): 62 to 70 s each on 16 vCPUs (AMD EPYC).", "optB88-vdW single point on a slab in our DFT code, with a search for lower electronic states, 2 runs (64 to 68 atoms): 23 to 26 s each on 16 vCPUs (AMD EPYC).", "RPBE single point on a slab in our DFT code, with a search for lower electronic states, 2 runs (64 to 68 atoms): 15 to 18 s each on 16 vCPUs (AMD EPYC).", "searches for saddles and their ends with a learned potential, and not DFT (68 atoms): 19 s on one shared H100.", "rev-vdW-DF2 force constants of an adsorbate by finite differences in our DFT code (68 atoms): 185 s on 16 vCPUs (AMD EPYC)."]}